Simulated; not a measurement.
{"formula": "Cu2ZnGeSe2S2", "space_group": "Pmn2_1", "property": "point defect", "of": {"defect": "Al on Ge's site"}, "method": {"name": "r²SCAN supercell at one k-point, searched from several starting structures in PBEsol, corrected for its size, and set against HSE06's band edges", "program": "VASP 6.6.1, with our DFT code for the band edges and the permittivity, and pydefect 0.10.1 for the correction", "known_error": "Twenty-four acceptors' levels were 0.26 eV from measured ones on average, and mostly too deep; formation energies were 0.5 eV off for Schottky and Frenkel pairs, nearly all in halides, and a like calculation of neutral oxygen vacancies was 0.8 eV off."}, "notes": ["Charges from +1 to −1 were calculated, in a supercell of 64 atoms whose images lie 12.0 Å apart. There, at one mean-value k-point, away from Γ, VASP relaxed seven defect structures with PBEsol, and then, with r²SCAN, the best at each charge that the defect held. A relaxation stops, often at its first step in the second functional, once it is predicted to gain under 4 meV more in the first or 8 meV in the second, and that gain is counted. One that runs out of steps may have up to 50 meV left. The size correction (after Kumagai and Oba) uses a static permittivity of 10.4 to 11.2 by axis.", "Only the nearest neighbours are listed, so longer bonds may be left out.", "The remaining notes are on the crystal's structure and ground state.", "r²SCAN puts Cu's and Ag's filled d levels too high, so such a compound's gap is typically 0.6 to 1.1 eV too narrow, and can close."], "caution": "The crystal's structure or ground state is in some doubt; see the notes after the results.", "values": {"host_band_gap_eV": 1.45, "stable_charges": [0, -1], "transition_levels": [{"charges": "0/-1", "above_valence_band_eV": 0.06, "below_conduction_band_eV": 1.4, "kind": "shallow acceptor"}], "formation_energy_with_fermi_level_at_valence_band_top_eV": {"0": 1.03, "-1": 1.09}, "formation_energy_with_fermi_level_in_mid_gap_eV": 0.36, "growth_for_these_energies": {"favours_the_defect": "most", "chemical_potentials_from_elements_at_0_K_eV": {"Al": -2.24, "Ge": 0.0}, "in_equilibrium_with": ["the phases into which the crystal would decompose, in its place", "elemental Ge", "solid GeSe₂ from the Materials Project", "solid ZnS from the Materials Project", "solid Cu₅Ge₂Se₇ (structure by analogy)", "solid Cu₂ZnGeS₄ from our own calculations", "solid CuAlS₂ from the Materials Project"]}}, "structure": {"cell": {"a": 7.672, "b": 6.646, "c": 6.309}, "sites": [["Cu", "4b", 0.249, 0.1895, 0], ["Zn", "2a", 0, 0.3541, 0.485], ["Ge", "2a", 0, 0.6616, 0.9889], ["Se", "4b", 0.2479, 0.8385, 0.1195], ["S", "2a", 0, 0.3431, 0.1126], ["S", "2a", 0, 0.6768, 0.6288]], "relaxed_in": "r²SCAN", "starting_structure": "a calculated one from the Materials Project"}, "ground_state": {"method": "r²SCAN", "program": "our DFT code", "energy_above_hull_meV_per_atom": 7, "magnetic_order": "none"}, "notes_on_the_results": {"notes": ["Aligned by the mean electrostatic potential, HSE06's valence-band top lies 0.63 eV below r²SCAN's, and its conduction-band bottom 0.19 eV above r²SCAN's, whose gap is 0.64 eV with the supercell's settings. Unless it is said below, a deep level stays put while those edges move, so its depth changes by that edge's shift.", "The level (0/−1) is shallow: no deeper state of its hole was found by a search that began in PBEsol, and a hydrogen-like model with a calculated band mass of 0.5 free-electron masses binds it by roughly 0.057 eV.", "At a charge of −1, it has 2 S at 2.25 Å and 2 Se at 2.37 Å, where Ge had 2 S at 2.26 Å and 2 Se at 2.38 Å.", "These energies put the crystal 7 meV per atom above its competing phases of other formulas, which is within the functional's error, so it is taken as level with them, which narrows the chemical potentials' range or fixes them.", "With the Fermi level less than 0.36 eV below the conduction-band bottom its energy is below zero, so it would form until it had pushed the Fermi level back.", "The remaining notes are on the crystal's structure and ground state.", "Learned potentials relaxed some other structures of this formula and put them higher, and DFT didn't calculate them, so one may still be lower."]}, "run_times": {"this_property": ["Our DFT code, r²SCAN single point (16 atoms, 36 k-points): 24 s on 4 vCPUs (Intel Xeon Platinum 8488C).", "Our DFT code, HSE06 single point (16 atoms, 54 k-points): 2.1 min on 16 vCPUs (Intel Xeon).", "Our DFT code, r²SCAN single point with band energies (16 atoms, 64 k-points, bands at 4 k-points): 47 s on 4 vCPUs (Intel Xeon Platinum 8259CL).", "Our DFT code, r²SCAN DFPT Γ-point phonons, permittivity and Born charges with their ground state (16 atoms, 120 k-points, further k-points of its own for the field's response): 3.0 min on 16 vCPUs (AMD EPYC).", "pydefect, finite-size charge corrections, 6 runs: 2 to 3 s each on 4 vCPUs (AMD EPYC), summing to 16 s.", "Its runs, timed or not, include those on the perfect crystal, and any on an element, but not those behind its hull of competing phases."]}}